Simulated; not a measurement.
{"formula": "SrAgGaGe2", "space_group": "I-4m2", "property": "relaxed structure and formation energy", "method": {"name": "r²SCAN", "program": "dft", "known_error": "On alloys and other crystals with few anions or none in our tests, it missed measured formation enthalpies by 0.05 eV per atom and volumes by 1.5% on average. Its competing phases and elements may have used any of our builds. Put on one zero, their energies agreed within 0.13 meV per atom in nine of ten, but about one magnetic run in fifty ended in another state."}, "notes": ["A learned potential took the relaxation's first steps, and DFT finished it. No distortion of lower symmetry was looked for, except any that an order of spins or orbitals brings, so the crystal may be unstable against one.", "The hull is built from a list of measured and predicted phases of these elements, in the same method. Most of those were relaxed by a learned potential and then loosely by DFT, which in a few left the potential's cell as it was.", "In our tests the cohesive energies of 22 transition metals missed by 0.4 eV per atom on average, and a compound carries its elements' errors in proportion.", "The states at the Fermi level are averaged over about 0.1 eV.", "The formation energy is relative to fcc Sr (ferromagnetic in r²SCAN, unlike the real metal; the moments lower that metal by about 8 meV per Sr atom), fcc Ag, α-Ga and diamond Ge.", "Our list of phases has no other structure of this formula, so none was compared."], "structure": {"cell": {"a": 4.511, "c": 10.633}, "sites": [["Sr", "2a", 0, 0, 0], ["Ag", "2c", 0, 0.5, 0.25], ["Ga", "2d", 0, 0.5, 0.75], ["Ge", "4e", 0, 0, 0.3831]], "relaxed_in": "r²SCAN", "before_relaxation": {"source": "a calculated one from the Alexandria database", "space_group": "I-4m2", "cell": {"a": 4.548, "c": 10.816}, "sites": [["Sr", "2a", 0, 0, 0], ["Ag", "2c", 0, 0.5, 0.25], ["Ga", "2d", 0, 0.5, 0.75], ["Ge", "4e", 0, 0, 0.3833]]}}, "values": {"formation_energy_eV_per_atom": -0.35, "energy_above_hull_meV_per_atom": 46, "cohesive_energy_eV_per_atom": 3.4, "band_gap_eV": 0.0, "states_at_fermi_level_per_eV_per_atom": 0.18, "unenhanced_sommerfeld_coefficient_mJ_per_K2_per_mol_of_atoms": 0.43, "density_g_per_cm3": 6.3, "volume_Å3_per_atom": 21.64, "magnetic_order": "none", "dimensions_of_bonding": 3, "is_polar": false, "nearest_neighbours_Å": {"Ge–Ge": 2.49, "Ag–Ge": 2.66, "Ga–Ge": 2.66, "Sr–Ge": 3.42}, "neighbours": {"Sr": "8 Ge at 3.42 Å, 4 Ag at 3.49 Å and 4 Ga at 3.49 Å [2 more Ge at 4.07 Å]", "Ag": "4 Ge at 2.66 Å, 4 Ga at 3.19 Å and 4 Sr at 3.49 Å", "Ga": "4 Ge at 2.66 Å, 4 Ag at 3.19 Å and 4 Sr at 3.49 Å", "Ge": "1 Ge at 2.49 Å, 2 Ag at 2.66 Å, 2 Ga at 2.66 Å and 4 Sr at 3.42 Å [1 more Sr at 4.07 Å]"}, "lowest_mixture_of_other_formulas": [{"formula": "SrGa2Ge3", "space_group": "Cmc2_1", "share_of_atoms": 0.467, "formation_energy_eV_per_atom": -0.362, "structure_is_by_analogy": true}, {"formula": "Sr2AgGe3", "space_group": "Fmmm", "share_of_atoms": 0.333, "formation_energy_eV_per_atom": -0.6, "structure_is_from": "OQMD"}, {"formula": "Ag", "share_of_atoms": 0.144}, {"formula": "SrGa4", "space_group": "I4/mmm", "share_of_atoms": 0.056, "formation_energy_eV_per_atom": -0.479, "structure_is_from": "the Materials Project"}], "energy_above_that_mixture_meV_per_atom": 46}, "notes_on_the_results": {"notes": ["No moments survive from a start with parallel spins.", "Its electrons could fill whole bands, but these overlap the next by at least 0.99 eV."]}, "run_times": {"relaxation_and_ground_state": ["The learned potential PET-MAD, first guess at the structure, which DFT may not use (5 atoms): 13 s on 4 vCPUs (Intel Xeon).", "r²SCAN single point, 4 runs (5 atoms): from 4 s (288 k-points, light settings) to 10 s (864 k-points) on 4 vCPUs (AMD EPYC), summing to 28 s.", "r²SCAN relaxation (5 atoms, 400 k-points, 4 steps): 15 s on 4 vCPUs (AMD EPYC).", "r²SCAN single point with band energies (5 atoms, 400 k-points, bands at 199 k-points): 14 s on 4 vCPUs (AMD EPYC).", "Together these used 4.7 vCPU-minutes."]}}